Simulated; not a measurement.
{"series": "Capture at the (0/-1) level of Mg_Zn in wurtzite ZnO, alone and with a neighbouring defect", "what_changes": "the neighbour", "about": "These values are gathered from the members' own records, and the series may have further members that aren't given here. A pair of members is compared in the methods that have both. The methods disagree on it if two put it in opposite orders, each by more than any stated margin, and it's otherwise too close to tell if one is within that margin. Signs are counted likewise. A percentage is null where the mean size is within the margin. Agreement between methods doesn't show that they're right.", "quantities": [{"quantity": "the level above the valence band, in eV", "methods_and_checks": ["DFT, in supercells of 120 to 224 sites, with the screened hybrid HSE06, r²SCAN with 1/ε∞ of exact exchange (DD-r²SCAN), the middle-range hybrid HISS and plain r²SCAN. Each has its own band edges and its own curves, along the line between the two charges' minima. A small v is a vacancy. HSE06's levels passed their lab check, missing 55 measured ones, mostly in Si, Ge and GaN, by 0.13 eV on average (10% of the gap), while HISS's and r²SCAN's failed it. HSE06's differences within a host missed by 0.14 eV, nearly their own mean size, its only three in oxides were about 0.4 eV too shallow, and no gate oxide or silicon nitride was checked."], "members": [{"member": "Mg_Zn–v_Zn", "note": "Its own record has further notes.", "HSE06": 0.75, "DD-r²SCAN": 1.25, "HISS": 1.26, "r²SCAN": 0.19}, {"member": "Li_Zn–Mg_Zn", "HSE06": 0.15, "DD-r²SCAN": 0.66, "HISS": 0.66}, {"member": "Mg_Zn–N_O", "note": "Its own record has further notes.", "HSE06": 1.57, "DD-r²SCAN": 2.13, "HISS": 2.21, "r²SCAN": 0.74}, {"member": "Mg_Zn–Na_Zn", "HSE06": 0.09, "DD-r²SCAN": 0.58}, {"member": "Ag_Zn–Mg_Zn", "HSE06": 1.12, "DD-r²SCAN": 1.49, "HISS": 1.48}]}, {"quantity": "the mean of the two charges' relaxation energies, in eV", "methods_and_checks": ["DFT, in supercells of 120 to 224 sites, with the screened hybrid HSE06, r²SCAN with 1/ε∞ of exact exchange (DD-r²SCAN), the middle-range hybrid HISS and plain r²SCAN. Each has its own band edges and its own curves, along the line between the two charges' minima. A small v is a vacancy. These missed their lab check: 20 in HSE06, mostly in GaN, were too large by 0.17 eV on average (53% of their mean), as an offset and not a factor, though changes within a host were good to 28%."], "members": [{"member": "Mg_Zn–v_Zn", "note": "Its own record has further notes.", "HSE06": 0.64, "DD-r²SCAN": 0.85, "HISS": 1.01, "r²SCAN": 0.24}, {"member": "Li_Zn–Mg_Zn", "note": "HSE06's, DD-r²SCAN's and HISS's rest on an extended curve.", "DD-r²SCAN": 1.04, "HISS": 1.17}, {"member": "Mg_Zn–N_O", "note": "Its own record has further notes.", "HSE06": 0.75, "DD-r²SCAN": 0.8, "HISS": 0.87}, {"member": "Mg_Zn–Na_Zn", "note": "HSE06's, DD-r²SCAN's and HISS's rest on an extended curve.", "DD-r²SCAN": 0.88, "HISS": 1.02}, {"member": "Ag_Zn–Mg_Zn", "HSE06": 0.75, "DD-r²SCAN": 0.79, "HISS": 0.9}]}, {"quantity": "the classical barrier to capturing an electron, in eV, where the level is in the gap and the curves give one under 2.5", "methods_and_checks": ["DFT, in supercells of 120 to 224 sites, with the screened hybrid HSE06, r²SCAN with 1/ε∞ of exact exchange (DD-r²SCAN), the middle-range hybrid HISS and plain r²SCAN. Each has its own band edges and its own curves, along the line between the two charges' minima. A small v is a vacancy. These missed their lab check: half of 16 in HSE06 were 0.12 to 2.3 eV where the measured activation energy is under 0.09, so a high one doesn't show that the real capture is slow."], "members": [{"member": "Mg_Zn–v_Zn", "note": "Its own record has further notes. HSE06's is 0.3 to 0.6, by where the extension begins. DD-r²SCAN's, HISS's and r²SCAN's rest on an extended curve. In HSE06 the range of the electron's barrier includes an extension from a point at which two orbitals seem to mix, which tends to be too high."}, {"member": "Li_Zn–Mg_Zn"}, {"member": "Mg_Zn–N_O", "note": "Its own record has further notes.", "HSE06": 0.01, "DD-r²SCAN": 0.05, "HISS": 0.03, "r²SCAN": 0.0}, {"member": "Mg_Zn–Na_Zn"}, {"member": "Ag_Zn–Mg_Zn"}]}, {"quantity": "the classical barrier to capturing a hole, in eV, where the level is in the gap and the curves give one under 2.5", "methods_and_checks": ["DFT, in supercells of 120 to 224 sites, with the screened hybrid HSE06, r²SCAN with 1/ε∞ of exact exchange (DD-r²SCAN), the middle-range hybrid HISS and plain r²SCAN. Each has its own band edges and its own curves, along the line between the two charges' minima. A small v is a vacancy. These missed their lab check: half of 16 in HSE06 were 0.12 to 2.3 eV where the measured activation energy is under 0.09, so a high one doesn't show that the real capture is slow."], "members": [{"member": "Mg_Zn–v_Zn", "note": "Its own record has further notes. HSE06's, DD-r²SCAN's and HISS's rest on an extended curve.", "HSE06": 0.04, "DD-r²SCAN": 0.09, "HISS": 0.04, "r²SCAN": 0.0}, {"member": "Li_Zn–Mg_Zn", "note": "HSE06's, DD-r²SCAN's and HISS's rest on an extended curve.", "DD-r²SCAN": 0.02, "HISS": 0.04}, {"member": "Mg_Zn–N_O", "note": "Its own record has further notes. HSE06's, DD-r²SCAN's, HISS's and r²SCAN's rest on an extended curve.", "r²SCAN": 0.02}, {"member": "Mg_Zn–Na_Zn", "note": "HSE06's, DD-r²SCAN's and HISS's rest on an extended curve.", "DD-r²SCAN": 0.01, "HISS": 0.04}, {"member": "Ag_Zn–Mg_Zn", "note": "HSE06's, DD-r²SCAN's and HISS's rest on an extended curve.", "HSE06": 0.08}]}]}